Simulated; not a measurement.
{"formula": "YIr3B2", "space_group": "P6/mmm", "property": "electric field gradients and quadrupole couplings", "method": {"name": "r²SCAN", "program": "dft", "known_error": "These runs use's own PAW data, which differ from the ground state's."}, "notes": ["The gradients are for atoms at rest. Vzz is the tensor's principal value of largest size. A coupling is the size of eQVzz/h, for the isotope's tabulated quadrupole moment Q (Stone, IAEA, INDC(NDS)-0833, 2021).", "Spin–orbit coupling is left out, which can move the gradients at and beside Ir. In our tests it moved some heavy elements' by next to nothing, and Bi's in Bi₂Se₃ by over half."], "caution": "Some of these results are doubtful; see the notes after them.", "values": {"sites": {"Y": {"Vzz_1e21_V_per_m2": 7.4, "asymmetry": 0.0}, "Ir": {"Vzz_1e21_V_per_m2": 16.6, "asymmetry": 0.45, "Vzz_axis": "along c", "isotope": "191Ir", "quadrupole_coupling_size_MHz": 327, "highest_NQR_line_MHz": 169}, "B": {"Vzz_1e21_V_per_m2": -0.31, "asymmetry": 0.0, "isotope": "11B", "quadrupole_coupling_size_MHz": 0.309, "highest_NQR_line_MHz": 0.154}}}, "structure": {"cell": {"a": 5.444, "c": 3.125}, "sites": [["Y", "1a", 0, 0, 0], ["Ir", "3g", 0.5, 0, 0.5], ["B", "2c", "1/3", "2/3", 0]], "relaxed_in": "r²SCAN", "starting_structure": "a measured one from the Crystallography Open Database"}, "ground_state": {"method": "r²SCAN", "program": "dft", "energy_above_hull_meV_per_atom": 13, "magnetic_order": "none"}, "notes_on_the_results": {"notes": ["By Löwdin's projections in the DFT code, Ir's d orbitals hold 7.87 electrons, and dxy + dx²−y² − (dxz + dyz)/2 − dz² is +0.07, with z along the axis of Vzz. These counts move charge from anions to cations, so they compare only between sites with like neighbours, and to about 0.03 electron. A positive imbalance makes Vzz more positive, but uneven p orbitals, which aren't counted, often outweigh it.", "The gradient at Ir is less sure than the known error says.", "At Y and B, a coarser mesh of k-points may change the gradient by up to a quarter, or by 0.04 × 10²¹ V/m² where it is small.", "The remaining notes are on the crystal's structure and ground state.", "The crystal's relaxation began in space group C2/m with 6 atoms in the primitive cell, and ended within 0.03 Å of the higher symmetry of space group P6/mmm."]}, "run_times": {"this_property": ["r²SCAN single point with electric field gradients (6 atoms, 4,860 k-points): 95 s on 4 vCPUs (Intel Xeon).", "r²SCAN single point with electric field gradients on a coarser k-mesh as a check (6 atoms, 2,448 k-points): 32 s on 4 vCPUs (Intel Xeon).", "r²SCAN single point (6 atoms, 1,080 k-points): 23 s on 4 vCPUs (Intel Xeon).", "Together these used 10 vCPU-minutes."]}}